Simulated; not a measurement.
{"formula": "CsFeS2", "space_group": "Immm", "property": "lattice thermal conductivity", "of": {"temperature_K": 600}, "method": {"name": "the phonons' Boltzmann equation by relaxation times, with three-phonon and isotope scattering but none by spins, and wave-like tunnelling between branches, on forces from r²SCAN+rVV10", "program": "The DFT code and phono3py 4.13, with our own scripts for the force constants", "known_error": "In our tests near 300 K, some in PBEsol, crystals that were too anharmonic for this method or had imaginary modes came out at 0.3 to 4 times the measured value."}, "notes": ["The forces are those of the antiferromagnetic state that was calculated, at 0 K. Heat that the spins carry is left out, and so is their scattering of phonons. That scattering would lower the lattice's part, above all where the spins are disordered. In our test at 300 K, MnF₂, MnO and MnTe, and NiO and Fe₂O₃ with a U, came out at 0.7 to 1.4 times their measured conductivities, but Cr₂O₃ at 3.4 times.", "An element's sites are numbered in the order in which the structure lists them.", "Wavevectors q are in the reciprocal axes of the conventional cell.", "The remaining notes are on the crystal's structure and ground state.", "Without a U, the gap in r²SCAN+rVV10 of a compound with moments on an open d shell can be several times too narrow.", "r²SCAN+rVV10 can choose the wrong magnetic order, or give one to a crystal that really has none."], "caution": "Some of these results are doubtful; see the notes after them.", "structure": {"cell": {"a": 5.436, "b": 7.103, "c": 11.737}, "sites": [["Cs", "4i", 0, 0, 0.3305], ["Fe", "4e", 0.2486, 0, 0], ["S", "4g", 0, 0.2485, 0], ["S", "4j", 0.5, 0, 0.1504]], "relaxed_in": "r²SCAN+rVV10", "starting_structure": "a measured one from the Crystallography Open Database"}, "values": {"conductivity_W_per_m_K": null}, "ground_state": {"method": "r²SCAN+rVV10", "program": "dft", "energy_above_hull_meV_per_atom": 0, "magnetic_order": "antiferromagnetic"}, "notes_on_the_results": {"notes": ["The conductivity isn't settled, since the fitted force constants give imaginary phonons, among them one of 4i cm⁻¹ at q = (0, 0, 1/3) (in the Brillouin zone of Immm), moving the atoms mostly along b, with 49% of its kinetic energy on Cs, 28% on S (14% on S1 and 14% on S2) and 22% on Fe, which may be the fit's error or a real instability.", "With the imaginary modes simply left out, phono3py gives 1.0 W/(m K) at 600 K, as a mean over directions, with principal values from 0.33 to 2.0. That is by relaxation times and tunnelling, and without four-phonon scattering. It may be far off, and counts as no value. In our test in DFT, five real crystals with modes of up to 110i cm⁻¹ came out at 0.3 to 1.9 times their measured conductivities.", "A separate calculation of its harmonic spectrum, by frozen waves, found no imaginary mode at its own wavevectors."]}, "run_times": {"this_property": ["Drawing of randomly displaced supercells: 1 s on 4 vCPUs (AMD EPYC).", "r²SCAN+rVV10 single point, 144 runs (spin-polarised): from 11 s (24 atoms, 9 k-points) to 34 s (40 atoms, 12 k-points) on 16 vCPUs, summing to 46 min.", "PBEsol+U single point, 2 runs (8 atoms, spin-polarised): 13 s (48 k-points) and 27 s (160 k-points) on 4 vCPUs (AMD EPYC).", "PBEsol+U relaxation (8 atoms, 48 k-points, spin-polarised, 5 steps): 25 s on 4 vCPUs (AMD EPYC).", "PBEsol+U single point with band energies, 2 runs (8 atoms, 160 k-points, spin-polarised): 39 s (bands at 47 k-points) and 48 s (bands at 66 k-points) on 4 vCPUs (AMD EPYC).", "PBEsol+U DFPT permittivity and Born charges with their ground state (8 atoms, 72 k-points, 288-point k-mesh for the field's response in a reduced basis, 640-point k-mesh for the sum of the electric susceptibility, spin-polarised): 2.7 min on 16 vCPUs (AMD EPYC).", "phono3py, harmonic phonons, after a fit of force constants to given forces (8 atoms, 1,170 q-points): 24 s on 16 vCPUs (Intel Xeon).", "phono3py, phonon Boltzmann transport by relaxation times with three-phonon scattering, after a fit of force constants to given forces (8 atoms, 1,170 q-points): 2.0 min on 16 vCPUs (Intel Xeon).", "Together these used 14 vCPU-hours."]}}